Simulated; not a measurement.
{"formula": "La2NiScSe5", "space_group": "Cmc2_1", "property": "orbital make-up of the electronic states", "method": {"name": "r²SCAN, with Löwdin's projections of the states", "program": "our DFT code", "known_error": "In our tests on 61 crystals, our DFT code and VASP agreed within 0.05 eV on a centre and 1 point on a share nine times in ten, but another choice of orbitals often changes a share by 10 to 60% of itself, and typically moves a centre by 0.1 eV, or by 0.3 for an early metal's d and 0.7 for a metal's p."}, "notes": ["Our DFT code projects the states on free atoms' orbitals, made orthogonal by Löwdin's method, and our own script averages over energy, so counts and shares are approximate.", "A shell's centre is the mean energy of the middle 80% of its filled states, over all its element's atoms, and its marks are the means around their 10% and 90% points. Its count includes its share of the bonds, so a formally empty shell has one too.", "Energies are from the Fermi level, and states are counted down to −12 eV, or −17 for La 5d, Sc 3d and Se 4p. A shell may have gaps between its marks, so its centre is a mean and needn't be a level. Weight in a distant band can pull a mark far out, and the centre too.", "Densities of states are of both spins, and are converged to about 5%, except beside narrow peaks and in dips. Those at the Fermi level are averaged over about 0.1 eV, so beside a steep edge they take in its tail.", "The rest of the states lies in shells that aren't named, such as most elements' outer s, or in no orbital, as between the atoms. Most metals' empty p shells aren't projected on, so their neighbours' counts and shares take in part of that weight.", "The d shells of La and Sc are wide enough to take in part of the neighbours' states, so their weight in the filled states and at the Fermi level can be too high.", "The f shell of La is empty in the free atom, so its count is mixed in from other states, and its weight in the filled states and at the Fermi level depends much on the projection.", "These states are calculated without spin–orbit coupling, which would split Se 4p.", "The remaining notes are on the crystal's structure and ground state.", "r²SCAN can give a metal moments that are too large, or that the real one lacks, and can choose the wrong order."], "caution": "The crystal's structure or ground state is in some doubt; see the notes after the results.", "structure": {"cell": {"a": 4.086, "b": 17.14, "c": 12.172}, "sites": [["La", "4a", 0, 0.1164, 0], ["La", "4a", 0, 0.1228, 0.3577], ["Ni", "4a", 0, 0.4358, 0.099], ["Sc", "4a", 0, 0.1792, 0.6775], ["Se", "4a", 0, 0.0238, 0.6823], ["Se", "4a", 0, 0.3044, 0.0256], ["Se", "4a", 0, 0.3066, 0.3323], ["Se", "4a", 0, 0.3404, 0.6774], ["Se", "4a", 0, 0.4978, 0.9246]], "relaxed_in": "r²SCAN", "starting_structure": "a calculated one from the Alexandria database"}, "values": {"filled_shells": {"La 5d": {"electrons_per_atom": 1.8, "centre_eV": null, "lower_mark_eV": null, "upper_mark_eV": -1.7}, "La 4f": {"electrons_per_atom": 0.2, "centre_eV": -2.41, "lower_mark_eV": -4.0, "upper_mark_eV": -0.7}, "Ni 3d": {"electrons_per_atom": 8.7, "centre_eV": -1.94, "lower_mark_eV": -4.0, "upper_mark_eV": -0.5}, "Sc 3d": {"electrons_per_atom": 1.7, "centre_eV": null, "lower_mark_eV": null, "upper_mark_eV": -0.8}, "Se 4p": {"electrons_per_atom": 4.6, "centre_eV": -3.4, "lower_mark_eV": -5.0, "upper_mark_eV": -1.6}}, "states_at_the_fermi_level_per_eV_per_atom": 0.1, "mean_states_per_eV_per_atom_in_ranges_from_the_fermi_level": {"−1.5 to 0 eV": 0.48, "−0.3 to 0 eV": 0.31, "0 to 0.3 eV": 0.088, "0 to 1.5 eV": 0.33}, "shares_at_the_fermi_level_percent": {"Ni 3d": 39, "Se 4p": 25, "Sc 3d": 16, "La 5d": 14, "La 4f": 3, "the rest": 4}, "states_at_the_fermi_level_per_eV_per_atom_of_its_element": {"La 5d": 0.063, "La 4f": 0.014, "Ni 3d": 0.36, "Sc 3d": 0.15, "Se 4p": 0.046}}, "ground_state": {"method": "r²SCAN", "program": "our DFT code", "energy_above_hull_meV_per_atom": 46, "magnetic_order": "antiferromagnetic"}, "notes_on_the_results": {"notes": ["Part of La 5d lies far down, among the s bands, which pull its lower mark down to −11.8 eV, and can pull its centre too, which comes out at −4.21 eV, so neither is given as a value.", "Part of Sc 3d lies far down, among the s bands, which pull its lower mark down to −8.3 eV, and can pull its centre too, which comes out at −3.09 eV, so neither is given as a value.", "Within 1.5 eV of the Fermi level the density of states, per eV and atom and averaged over about 0.1 eV, is highest (1.09) at the upper end of that range. Within 1.5 eV of the Fermi level it is lowest (0.076) at +0.10 eV.", "The remaining notes are on the crystal's structure and ground state.", "The ground state's bands, in r²SCAN, touch or overlap only slightly, and that functional can close a real gap."]}, "run_times": {"this_property": ["Our DFT code, r²SCAN single point with density of states (36 atoms, 60 k-points, 432-point k-mesh for the density of states, spin-polarised): 24 min on 16 vCPUs (Intel Xeon)."]}}